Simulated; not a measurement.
{"formula": "Sc5Si3", "space_group": "P6_3/mcm", "property": "dilute substitutional solute", "of": {"solute": "Cu"}, "method": {"name": "r²SCAN supercell, relaxed in a fixed cell and corrected for its strain", "program": "dft", "known_error": "In pure non-magnetic metals, plain r²SCAN missed 22 measured heats of solution by 0.13 eV on average and up to 0.5, 32 changes of volume by 0.6 Å³ and up to 3.8, with transition metals' the worst, and 18 bindings with a vacancy by 0.07 eV and up to 0.2, and all three heats at saturation were 0.3 to 0.7 eV too high; no compound was checked."}, "notes": ["One atom of Cu took the place of one of Si or Sc in a supercell of 48 atoms that repeats every 9.8 Å, and the atoms were relaxed in the fixed cell. Each of three unlike sites was calculated.", "An element's sites are numbered in the order in which the structure lists them."], "caution": "The crystal's structure or ground state is in some doubt; see the notes after the results.", "structure": {"cell": {"a": 7.889, "c": 5.833}, "sites": [["Sc", "4d", "1/3", "2/3", 0], ["Sc", "6g", 0.2421, 0, 0.25], ["Si", "6g", 0.6058, 0, 0.25]], "relaxed_in": "r²SCAN", "starting_structure": "a calculated one from the Materials Project"}, "values": {"replaces": "Si", "heat_of_solution_from_its_element_eV": -0.11, "chemical_potential_of_the_replaced_atom_for_that_heat_from_its_element_eV": -2.16, "heat_of_solution_at_saturation_eV": 0.48, "change_of_volume_Å3_per_solute_atom": 0.1, "strongest_binding_with_a_neighbouring_vacancy_that_is_not_rare_at_that_chemical_potential_eV": -0.01, "that_vacancy_is_of": "Si"}, "ground_state": {"method": "r²SCAN", "program": "dft", "energy_above_hull_meV_per_atom": 0, "magnetic_order": "none"}, "notes_on_the_results": {"notes": ["Its heat of solution on Si is −0.11 eV, counted from fcc Cu (space group Fm-3m), so dissolving it gives off heat. That is for the growth of the host that favours the solute most, with a chemical potential, counted from the element at 0 K, of −2.16 eV for Si, in equilibrium with elemental Sc. The heat would be 1.19 eV on Sc1 and 1.44 eV on Sc2, in the growth that favours each. So those differences needn't be site preferences. The Cu prefers the site of Si to that of Sc1 by 1.93 eV where the host is grown poorest in Si, and the site of Si to that of Sc1 by 0.25 eV where it is poorest in Sc. At saturation the heat on Si is 0.48 eV, with chemical potentials, counted from the elements at 0 K, of −0.46 eV for Cu and −2.03 eV for Si, in equilibrium with solid ScCu from the Materials Project and solid Sc₂Cu (structure by analogy). That heat depends on how stable solid Sc₂Cu really is, for which only a predicted structure was used. The higher the heat at saturation, the less dissolves.", "With the Cu on Si, relaxing moves the nearest atoms: 9 Sc by between 0.04 Å inwards and 0.09 Å outwards. The Cu ends 0.29 Å off the site, and as nearest neighbours has 9 Sc at 2.77 to 3.50 Å and 1 Si at 2.82 Å. By the cell's stress and the host's bulk modulus, each atom of Cu would hardly change the crystal's volume, by 0.1 Å³. The Cu itself has next to no moment. The cell has a net moment of 0.99 μB. The heat is that of this magnetic state, though a real metal may screen such moments, and the functional may overstate them.", "On Sc1 the Cu would change the volume by −9.4 Å³, and has 6 Si at 2.79 Å and 8 Sc at 2.81 to 3.32 Å. On Sc2 it would change the volume by −6.3 Å³, ends 0.70 Å off the site, and has 4 Si at 2.58 to 2.68 Å and 2 Sc at 2.94 Å.", "Its binding energy with a vacancy of Si at 3.36 Å is −0.01 eV, which is too little to tell from none. There the Cu, which is on Si, moves 0.07 Å towards the empty site. With other neighbours it is 0.23 eV for Sc1 at 2.83 Å, 0.22 eV for Sc2 at 3.15 Å, 0.14 eV for Sc2 at 2.87 Å and 0.12 eV for Sc2 at 2.72 Å. Each is counted from the solute and the vacancy in cells of their own, with every cell corrected for its strain. A lone vacancy takes 1.02 eV on Si, 2.69 eV on Sc1 and 3.27 eV on Sc2, in the growth for which the heat of solution is given. A kind that takes over 0.3 eV more than the cheapest is rare, and its binding doesn't count. The binding of −0.01 eV is counted from cells with net moments of 3.6 μB for the pair, 1.8 for the lone vacancy and 1.0 for the lone Cu, which the real crystal may lack.", "No site between the atoms was calculated. Each cell was relaxed again after the Cu, or a lone vacancy's neighbour, had been pushed 0.3 Å off its place, so that no symmetry could hold it. That gained no more than 0.02 eV. A lower form may still have been missed. Zero-point motion and the entropy of vibrations are left out.", "The remaining notes are on the crystal's structure and ground state.", "Learned potentials relaxed some other structures of this formula and put them higher, and DFT didn't calculate them, so one may still be lower."]}, "run_times": {"this_property": ["Choice of a supercell: 2 s on 16 vCPUs (AMD EPYC).", "r²SCAN single point (16 atoms, 525 k-points): 16 min on 4 vCPUs (AMD EPYC 7R43).", "r²SCAN single point, 29 runs: from 24 s (48 atoms, 3×3×3 k-mesh, spin-polarised) to 9.5 min (47 atoms, 175 k-points, spin-polarised) on 16 vCPUs (AMD EPYC), summing to 99 min.", "r²SCAN relaxation in a fixed cell, 42 runs (3×3×3 k-mesh): from 24 s (48 atoms, 4 steps) to 5.4 min (47 atoms, spin-polarised, 6 steps) on 16 vCPUs, summing to 82 min.", "Together these used 49 vCPU-hours.", "Its runs, timed or not, include those on the perfect crystal, but not any shared ones behind its elements' energies and its competing phases."]}}